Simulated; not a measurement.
{"step": "Ru(hfac)2(CO)2* → Ru(hfac)2(CO)* + CO*", "covered_by": "O*, 8 in the cell, or 5.0 a nm²", "abbreviations": {"hfac": "hexafluoroacetylacetonate, C5HO2F6"}, "face": "Ru(0001)", "about": "Part of a network of reactions for the thermal atomic layer deposition of Ru on itself. The slab was cut from the crystal at rev-vdW-DF2's lattice (a = 2.711, c = 4.276 Å), and is 6.4 Å thick, with its lowest 50% of atoms held. In rev-vdW-DF2's tests of this slab with Cl, CO and an adatom, a finer k-mesh than the energies' moved an energy of adsorption by up to 0.01 eV (0.5%), a wider cell (where the site was the same) by 0.01 eV (0.6%), and more held layers by 0.07 eV (3.3%), where the percentages are of those energies' mean size.", "method": "Plane-wave PAW DFT in our DFT code. rev-vdW-DF2 made the structures and vibrations, from starts that learned potentials proposed, and r²SCAN+rVV10, optB88-vdW and RPBE are single points on those structures. optB88-vdW is close kin to rev-vdW-DF2, so their agreement shows little. RPBE has no dispersion, so it binds large fragments too weakly, to the slab and to each other. A star marks what is adsorbed. Energies are electronic, with no zero-point energy unless they say so. PET-MAD ran with D3 dispersion. The slab is Ru100, with its lowest 50 atoms held, in a cell of 1.59 nm² by 27.5 Å, with a dipole correction. Its k-mesh is 2×2 shifted for structures and 3×3 shifted for energies, which are extrapolated from a Gaussian smearing of 0.2 eV. Each energy had a search for lower electronic states. rev-vdW-DF2's also tested for a magnet, and the other methods have spin only where it found one. In a bond or a structure the slab's atoms are marked (s) and the layer's (l), and z is from the slab's highest atom under the layer alone. Atoms count as bonded within 1.22 times the sum of their covalent radii plus 0.1 Å, and hollows of different stacking aren't told apart. Wavenumbers are with the slab held still, so by the reduced mass the stretch of a bond to one of its atoms is too low, by up to about half where that atom is much the lighter. The layer is held still too, so the stretch of a heavy atom's bond to one of its light atoms can be several times too low. The layer's copies are spectators, and whatever the equation names is added to them. Every structure has that same count, which stay whole on the slab but are arranged anew, and its energy is taken against the layer alone, as its own search arranged it, which needn't be the lowest way. What is added can squeeze the spectators into the rest of a small cell, which can cost more than on a wide face at this coverage. Only a metal atom that is added, bare or in a complex, may bond to spectators, and not if one of its ligands is their like. Any other bond to one counts as another species, and so as another step. Whether such a layer would form, or last at a process's temperature, isn't tested here. Each reactant and product is at its lowest found, in a cell of its own with the whole layer. But Ru(hfac)2(CO)2* was sought by landing the free molecule, so a lower form may lie behind a barrier. A path may pass through such a form, and the values still count from the given one.", "the_layer_alone_in_rev-vdW-DF2": {"copies_by_their_bonds": {"O to 3 Ru": 8}}, "search": "The learned potential PET-MAD began 18 scans and 40 guesses with the bonds half made, tried tops in 64 further arrangements of the spectators, and refined the lowest. DFT tried 3 of its lowest paths, and a lower one may exist. Moves between sites, of the spectators too, are taken to be faster than the step.", "known_errors": ["Against 15 barriers of small molecules on Ru, Rh, Ir and NiAl, derived from measurements (three are those of functionals that match molecular beams, one of them RPBE), the mean absolute error was 0.41 eV (46% of the mean size) in rev-vdW-DF2, 0.50 (55%) in r²SCAN+rVV10, 0.35 (39%) in optB88-vdW and 0.16 (18%) in RPBE. On average rev-vdW-DF2 put the 7 from the gas 0.56 eV (77%) too low, the 5 splittings on the surface 0.29 eV (31%) too low and the 3 recombinations 0.28 eV (22%) too high. In rev-vdW-DF2, 29 differences between them of over 0.2 eV (0.87 on average) were 58% off, and 86% had the right sign. So rev-vdW-DF2 missed our pass mark (0.2 eV and 25%, with differences under 50% off and 85% right in sign). RPBE met it. Trends between faces are barely tested. No measured case had a halogen, a precursor or a large ligand, or was on Mo or a silicide.", "In all 26 whole reactions that were checked against tabulated enthalpies (of metal halides, carbonyls and RuO₄), all four methods put the way from the gaseous precursor to the film too far uphill, by a mean 1.6 to 1.9 eV a molecule (47% to 57% of the mean size). Their spread doesn't show this error, and how it's shared among the steps is unknown.", "That check is of clean faces. Among spectators only two values were checked, water's binding among O on Ru and CO's barrier to burning among O on Rh (with 0.44 of a layer, against the measured 0.5), and the mean absolute error was 0.18 eV (20% of the mean size) in rev-vdW-DF2, 0.33 (37%) in r²SCAN+rVV10, 0.18 (21%) in optB88-vdW and 0.27 (30%) in RPBE. These are too few for a pass.", "A lower arrangement may exist. A fragment that is no step's reactant has seldom had such a start.", "Of 161 random states and tops on covered faces, a search twice as long from another seed found one lower by over 0.1 eV for 29 (18%), by 1.12 eV at most, and only a higher one for 25. It found one for 1 of the 2 that had none.", "In 14 random cases with no spin in the narrower cells, VASP's r²SCAN+rVV10 gave the saddles' heights over their two ends within 0.008 eV of this program's on average (1.0% of their mean size), and 0.04 eV at worst."], "outcome": "The top is a saddle that was converged on DFT's forces, with a negative curvature along its mode. DFT relaxations from its two sides gave the structures before and after it. Those could stop at 0.05 eV/Å, so either may be a shelf and no true minimum.", "top_above_the_reactants_eV": {"covered": {"rev-vdW-DF2": 0.13, "r²SCAN+rVV10": 0.12, "optB88-vdW": 0.13, "RPBE": 0.18, "range": "0.06 eV, 43% of their mean size (0.01 eV without RPBE)"}, "clean": {"rev-vdW-DF2": 0.33, "r²SCAN+rVV10": 0.48, "optB88-vdW": 0.38, "RPBE": -0.48}}, "top_above_the_free_molecule_eV": {"covered": {"rev-vdW-DF2": -2.13, "r²SCAN+rVV10": -3.05, "optB88-vdW": -2.22, "RPBE": 1.8, "range": "4.85 eV, 211% of their mean size (0.92 eV without RPBE)", "signs": "differ, but only by RPBE's"}, "clean": {"rev-vdW-DF2": -3.02, "r²SCAN+rVV10": -3.97, "optB88-vdW": -3.1, "RPBE": 0.56}}, "rise_of_the_top_from_the_clean_face_eV": {"rev-vdW-DF2": 0.89, "r²SCAN+rVV10": 0.93, "optB88-vdW": 0.88, "RPBE": 1.24, "range": "0.36 eV, 37% of their mean size (0.05 eV without RPBE)", "signs": "agree"}, "rates": {"about": "By transition-state theory, at kT/h over the highest in free energy of the top and the two sides, with no tunnelling, diffusion or count of equivalent paths. Where two fragments meet, a constant is per site, and is to be multiplied by both coverages. The adsorbate's atoms vibrate harmonically on a rigid slab, with imaginary modes and those under 50 cm⁻¹ raised to that, which understates the entropy of what is loosely bound. They leave out the layer's own vibrations and the entropy of its arrangements. The products apart have no energy here, so no rise to them is counted.", "°C": [200, 300, 400], "forward": {"rev-vdW-DF2_zero_point_change_to_the_top_eV": -0.01, "rev-vdW-DF2_prefactor_over_the_top_at_300_°C_per_s": "5.9e+12", "log10_rate_constant_per_s": {"rev-vdW-DF2": [11.5, 11.7, 11.9], "r²SCAN+rVV10": [11.6, 11.9, 12.0], "optB88-vdW": [11.5, 11.7, 11.9], "RPBE": [11.0, 11.3, 11.6], "range": [0.6, 0.6, 0.4], "range_without_RPBE": [0.1, 0.2, 0.1]}}, "from_the_gas": {"about": "Of an ideal gas that is trapped at every collision, and then either leaves or takes this step, on 15 sites a nm². It assumes a free way to where the path begins, which may be a ready hole in the layer, so the real chance may be orders of magnitude lower.", "collisions_per_site_and_s_at_10_Pa": [3400.0, 3100.0, 2800.0], "log10_chance_per_collision_if_the_way_in_is_free": {"rev-vdW-DF2": [0.0, 0.0, 0.0], "r²SCAN+rVV10": [0.0, 0.0, 0.0], "optB88-vdW": [0.0, 0.0, 0.0], "RPBE": [-27.1, -23.8, -21.4], "range": [27.1, 23.8, 21.4], "range_without_RPBE": [0.0, 0.0, 0.0]}}}, "in_rev-vdW-DF2": {"apart": {"Ru(hfac)2(CO)2*": "Ru to 1 Ru; C to 2 Ru; O to 1 Ru (×3); C to 1 Ru (×3); F to 1 Ru"}, "along_the_path": {"before": {"eV_against_the_top_on_the_structures_mesh": -0.12, "parting_Ru1–C2_Å": 2.12, "bonded": "Ru to 1 Ru; C to 2 Ru; O to 1 Ru (×3); C to 1 Ru (×3); F to 1 Ru"}, "top": {"eV_against_the_top_on_the_structures_mesh": 0.0, "parting_Ru1–C2_Å": 2.53, "bonded": "Ru to 2 Ru; C to 2 Ru; O to 1 Ru (×2); C to 1 Ru (×3); F to 1 Ru"}, "after": {"eV_against_the_top_on_the_structures_mesh": -0.35, "parting_Ru1–C2_Å": 3.24, "bonded": "Ru to 2 Ru; C to 3 Ru; O to 1 Ru (×2); C to 1 Ru (×3)"}}, "at_the_top": {"bonds_to_the_slab_Å": {"Ru1–Ru(s)": [2.94, 3.04], "C2–Ru(s)": [1.91, 2.38], "O20–Ru(s)": [2.08], "C21–Ru(s)": [2.22], "C22–Ru(s)": [2.26], "C24–Ru(s)": [2.22], "O25–Ru(s)": [2.13], "F28–Ru(s)": [2.39]}, "own_bonds_Å": {"Ru1–C2": 2.53, "C2–O3": 1.19, "Ru1–C4": 1.85, "C4–O5": 1.15, "Ru1–O6": 2.05, "O6–C7": 1.27, "C7–C8": 1.4, "C8–C10": 1.39, "Ru1–O11": 2.04, "C10–O11": 1.27, "C10–C12": 1.54, "C12–F13": 1.35, "C12–F14": 1.35, "C12–F15": 1.35, "C7–C16": 1.54, "C16–F17": 1.34, "C16–F18": 1.35, "C16–F19": 1.35, "Ru1–O20": 2.09, "O20–C21": 1.4, "C21–C22": 1.47, "C22–C24": 1.44, "Ru1–O25": 2.13, "C24–O25": 1.38, "C24–C26": 1.53, "C26–F27": 1.34, "C26–F28": 1.4, "C26–F29": 1.34, "C21–C30": 1.54, "C30–F31": 1.35, "C30–F32": 1.36, "C30–F33": 1.36}, "bader_charge_e": -1.29, "bader_charges_e": {"Ru1": 1.19, "C2": 0.7, "O3": -1.08, "C4": 0.96, "O5": -1.08, "O6": -1.05, "C7": 0.8, "C8": -0.0, "C10": 0.79, "O11": -1.03, "C12": 1.78, "F13": -0.61, "F14": -0.62, "F15": -0.62, "C16": 1.79, "F17": -0.61, "F18": -0.62, "F19": -0.61, "O20": -1.0, "C21": 0.41, "C22": -0.1, "C24": 0.46, "O25": -1.03, "C26": 1.71, "F27": -0.62, "F28": -0.62, "F29": -0.63, "C30": 1.75, "F31": -0.62, "F32": -0.64, "F33": -0.64}, "work_function_eV": {"the_layer_alone": 5.69, "with_it": 5.72}, "wavenumbers_cm-1": "103i 24 26 28 33 39 49 51 59 69 78 81 84 94 105 107 113 117 128 132 152 166 167 188 209 218 224 232 250 256 257 261 277 282 326 341 349 360 374 389 396 429 452 455 467 471 491 497 504 509 512 513 520 547 556 573 579 585 586 619 641 668 681 697 722 731 743 760 790 800 816 888 931 935 962 1008 1069 1078 1079 1096 1105 1124 1128 1135 1149 1151 1173 1203 1212 1245 1283 1400 1445 1526 1569 1737 1992 3061 3159", "to_the_nearest_spectators_Å": ["O20–O(l) 2.89", "F29–O(l) 2.96", "F29–O(l) 3.01"], "structure_Å": "Ru1 0.00 0.00 2.63; C2 -1.94 1.28 1.62; O3 -2.81 1.55 2.38; C4 -1.56 -0.67 3.37; O5 -2.46 -1.16 3.91; O6 -0.13 1.91 3.36; C7 0.25 2.26 4.52; C8 0.81 1.47 5.53; H9 1.04 1.93 6.48; C10 1.15 0.13 5.34; O11 1.00 -0.59 4.30; C12 1.79 -0.65 6.50; F13 0.89 -1.53 7.00; F14 2.86 -1.35 6.08; F15 2.19 0.16 7.51; C16 0.04 3.77 4.77; F17 -1.20 4.14 4.42; F18 0.24 4.10 6.06; F19 0.92 4.47 4.02; O20 0.41 -1.89 1.83; C21 1.60 -2.62 1.97; C22 2.82 -1.82 2.08; H23 3.67 -2.34 2.51; C24 2.95 -0.38 2.05; O25 1.95 0.56 1.98; C26 4.10 0.19 2.87; F27 3.68 0.63 4.07; F28 4.65 1.32 2.25; F29 5.11 -0.67 3.08; C30 1.46 -3.73 3.03; F31 1.35 -3.25 4.29; F32 0.35 -4.49 2.82; F33 2.54 -4.55 3.01; Ru(s) 0.48 -1.19 -0.13; Ru(s) -0.86 1.13 0.06; Ru(s) -3.57 1.16 -0.11; Ru(s) 1.86 -3.50 -0.05; Ru(s) 3.23 -1.12 -0.03; Ru(s) 1.85 1.13 -0.07; Ru(s) 4.57 1.19 -0.13; O(l) -2.24 -2.77 1.08; O(l) 7.35 -0.33 1.17; O(l) 5.92 -2.83 1.14"}}, "notes": ["Where a top lies below the reactants or the products, the barrier is only the rise to the higher of those.", "In RPBE the reactant lies above the free molecule at this structure, so barriers and rates from that state mean little there."], "doubts": ["The barrier to getting through the layer from the gas has no estimate here, and may be what limits this step."], "run_times": ["a search for a fragment's layers with the learned potential PET-MAD (137 atoms): 3,325 s on 16 vCPUs (AMD EPYC).", "anneals by molecular dynamics, and relaxations with a learned potential, and not DFT (108 atoms): 91 s on one shared H100.", "relaxations with a learned potential, and not DFT (108 atoms): 1 s on one shared H100.", "rev-vdW-DF2 relaxation of a slab in our DFT code, 4 runs (108 atoms): 76 to 169 s each on 16 vCPUs (AMD EPYC).", "rev-vdW-DF2 single point on a slab in our DFT code, with a search for lower electronic states, 3 runs (108 atoms): 48 to 780 s each on 16 vCPUs (AMD EPYC).", "a search for a fragment's poses with the learned potential PET-MAD (133 atoms): 2,227 s on 16 vCPUs (AMD EPYC).", "a search for a step's saddles with the learned potential PET-MAD, 2 runs (133 to 141 atoms): 1,606 to 1,889 s each on 16 vCPUs (AMD EPYC, Intel Xeon).", "a search for a fragment's poses among spectators with the learned potential PET-MAD (141 atoms): 2,974 s on 16 vCPUs (Intel Xeon).", "rev-vdW-DF2 search for a saddle and its ends in our DFT code, with the learned potential PET-MAD choosing the steps (141 atoms): 1,561 s on 16 vCPUs (AMD EPYC).", "r²SCAN+rVV10 single point on a slab in our DFT code, with a search for lower electronic states, 2 runs (108 to 141 atoms): 284 to 1,419 s each on 16 vCPUs (AMD EPYC, Intel Xeon).", "optB88-vdW single point on a slab in our DFT code, with a search for lower electronic states, 2 runs (108 to 141 atoms): 93 to 147 s each on 16 vCPUs (AMD EPYC).", "RPBE single point on a slab in our DFT code, with a search for lower electronic states, 2 runs (108 to 141 atoms): 75 to 253 s each on 16 vCPUs (AMD EPYC, Intel Xeon).", "a run of our DFT code that needed more memory (141 atoms): 534 s on 16 vCPUs (AMD EPYC).", "rev-vdW-DF2 single point on a slab in our DFT code, with a search for lower electronic states (141 atoms): 551 s on 32 vCPUs (AMD EPYC).", "rev-vdW-DF2 force constants of an adsorbate by finite differences in our DFT code, 6 runs (141 atoms): 1,887 to 2,746 s each on 16 vCPUs (Intel Xeon)."]}